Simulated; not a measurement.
{"formula": "CaAuZn2Sn", "space_group": "I4mm", "property": "optical response and colour of a metal", "method": {"name": "r²SCAN", "program": "dft", "known_error": "In our tests on 21 metals, its reflectance near 633 nm missed the measured one by 4 percentage points in the median, but by 19 to 28 in copper, TiN and AuAl₂, and in an earlier test by 38 in VN."}, "notes": ["The spectrum is that of independent particles, without local fields or spin–orbit coupling. The free electrons' damping isn't calculated, but taken as 0.1 eV. The transitions between bands are smeared by 0.1 eV, and their lifetimes, which would smooth peaks and dips, are left out.", "A reflectance is a flat surface's at normal incidence, and the colour is that of its mirror reflection in daylight. They and ε are means over polarisations. The film is free-standing and has that mean ε, and the sunlight is AM1.5G. The sphere is far smaller than the wavelength, and a value for a range is a mean over photon energy.", "r²SCAN puts the filled d bands of Au too high, so any transitions from them begin too low, in a true metal by some tenths of an eV.", "The lowest plasmon is taken as the first energy at which ε₁ rises through zero with an ε₂ under 2, or under 5 if that zero is sharp. The strongest peak of energy loss can lie far higher. Over 8 eV ε₁ often grazes zero, so the plasmon can be many eV wide, and another zero could have counted. Its energy hasn't been tested against measurement.", "The remaining notes are on the crystal's structure and ground state.", "r²SCAN puts grey tin, the reference for Sn, about 0.1 eV per atom too far below white tin, the metal (against the real difference in Mehl et al., arXiv:2010.07168). So a metal's formation energy can be about 0.1 eV too high for each Sn atom, as our fit to measured intermetallics also finds, with a wide scatter. That changes its energy above the hull only where elemental Sn is a competing phase."], "structure": {"cell": {"a": 4.303, "c": 11.588}, "sites": [["Ca", "2a", 0, 0, 0], ["Au", "2a", 0, 0, 0.3936], ["Zn", "4b", 0, 0.5, 0.2666], ["Sn", "2a", 0, 0, 0.6259]], "relaxed_in": "r²SCAN", "starting_structure": "a guess, made by putting other elements into a known structure and scaling its cell"}, "values": {"unscreened_plasma_energy_of_free_electrons_eV": 6.06, "least_unscreened_plasma_energy_over_polarisations_eV": 5.64, "polarisation_of_plasmon_and_onset": "along c", "lowest_plasmon_eV": 11.6, "interband_onset_eV": null, "reflectance_percent": {"450 nm": 57, "550 nm": 55, "633 nm": 55, "650 nm": 53}, "permittivity_at_633_nm": {"ε1": 1.5, "ε2": 22}, "interband_ε2": {"0.5 eV": 21, "0.75 eV": 17, "1 eV": 8.9, "1.25 eV": 8.1, "1.5 eV": 15, "2 eV": 21, "3 eV": 12, "5 eV": 5.3}, "colour_CIELAB": {"L*": 79, "a*": 1, "b*": -1, "C*": 2}, "sunlight_absorbed_by_an_opaque_piece_percent": 39, "daylight_through_a_10_nm_film_percent": 23, "width_of_hyperbolic_range_eV": 0.0, "absorption_of_a_small_sphere_in_water_um2_per_um3": {"400 to 700 nm": 16, "700 to 1350 nm": 7.8}, "mean_interband_ε2_from_800_to_2500_nm": 13}, "ground_state": {"method": "r²SCAN", "program": "dft", "energy_above_hull_meV_per_atom": 59, "magnetic_order": "none"}, "notes_on_the_results": {"notes": ["The free electrons' plasma energy is 6.06 eV (5.6 across c and 6.8 along c). The plasmon is given for light polarised along c, where the crystal conducts best. With the transitions between bands, the lowest plasmon lies at 11.60 eV, where that polarisation's ε₁ rises through zero and ε₂, with the free electrons' part, is 0.72.", "Up to 8 eV, the mean ε₂ of the transitions between bands has a local peak of 21 at 2.0 eV. For light polarised along c, the ε₂ of the transitions between bands is already over 1 at 0.3 eV, the lowest energy that is looked at, so no onset is given. A clear window, in which it stays under 1 just above the plasmon, is looked for only where the plasmon lies under 5 eV.", "At 633 nm, by axis, ε is 4.8 + 22i across c and −5.0 + 20i along c. Depending on the polarisation, it reflects 53% across c and 59% along c, a contrast of 7 points by the unrounded values.", "Between 0.5 and 5 eV, a small sphere of it in water absorbs with its most prominent peak at 1.27 eV, where its cross-section for each volume is 11 μm² per μm³ and ε is −1.9 + 9.6i for the polarisation that absorbs most. By 5 eV that cross-section has risen further, to 94. The sphere's plasmon needs ε₁ near −3.5 and a small ε₂.", "From 1.31 eV to 2.32 eV, ε₁ is negative for one polarisation and positive for another. But to count as hyperbolic it has to be larger in size than ε₂ in both, and no such range is 0.05 eV wide. Within that stretch it comes nearest at 1.48 eV, where ε is 4.5 + 15i across c and −7.2 + 19i along c."]}, "run_times": {"this_property": ["r²SCAN single point with independent-particle optics (5 atoms, 576 k-points, 72 bands, k·p interpolation between the k-points): 42 s on 4 vCPUs (AMD EPYC)."]}}